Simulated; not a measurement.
{"formula": "Ba2Rh5B4", "space_group": "Fmmm", "property": "Bader charges", "method": {"name": "r²SCAN, with Bader's analysis of the density", "program": "our DFT code", "known_error": "In our tests on over 100 crystals, our DFT code's and VASP's mean charges of an element differed by 0.01 e in the median, and by about 0.3 e at most, in perchlorates, where our DFT code's match a calculation with all the electrons."}, "notes": ["Sites are numbered by element in the order of the structure's list, and are given only where an element's atoms differ by 0.05 e or more.", "A Bader charge is not an oxidation state: in a salt it's usually smaller, and in an alloy it also counts how the atoms share the space.", "Our own script averages the atoms' charges, and gives any maximum of the density on a bond between two like atoms of a non-metal or metalloid to those atoms.", "Electrons between the atoms, as in an electride, count as an atom's unless the density has a maximum there."], "structure": {"cell": {"a": 5.618, "b": 10.44, "c": 11.288}, "sites": [["Ba", "8i", 0, 0, 0.3548], ["Rh", "4a", 0, 0, 0], ["Rh", "8e", 0.25, 0.25, 0], ["Rh", "8f", 0.25, 0.25, 0.25], ["B", "16m", 0, 0.1692, 0.1257]], "relaxed_in": "r²SCAN", "starting_structure": "a calculated one, made by putting other elements into a structure from the Materials Project or the Crystallography Open Database and relaxing it with the learned potential PET-OMat"}, "values": {"mean_charges_e": {"Ba": 1.24, "Rh": -0.38, "B": -0.15}, "charges_of_unlike_sites_e": {"Rh1": -0.44, "Rh2": -0.33, "Rh3": -0.4}, "mean_basin_volumes_Å3": {"Ba": 21.8, "Rh": 17.0, "B": 9.3}}, "ground_state": {"method": "r²SCAN", "program": "our DFT code", "energy_above_hull_meV_per_atom": 6, "magnetic_order": "none"}, "run_times": {"this_property": ["Our DFT code, r²SCAN single point with Bader charges (11 atoms, 640 k-points): 15 s on 16 vCPUs (AMD EPYC)."]}}